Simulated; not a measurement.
{"formula": "Eu2Mg3H10", "space_group": "C2/m", "property": "phonon spectrum", "method": {"name": "harmonic phonons by finite displacements in r²SCAN", "program": "Our DFT code for the forces and phonopy 4.13 for the interpolation, with our own scripts for the force constants and sums", "known_error": "In our tests of r²SCAN, 11 of 136 crystals with a measured structure had an imaginary mode, and in 7 crystals whose lowest mode was at 20i to 73i cm⁻¹, VASP's lay within 9 cm⁻¹ of it."}, "notes": ["The force constants are from frozen waves at 6 distinct wavevectors, on a superlattice that is at least 11 Å across.", "The LO–TO splitting is from Born charges and ε∞ found by perturbation theory in our DFT code with PBEsol+U, on the crystal as relaxed in PBEsol+U, with a U of 8.8 eV on Eu, so the longitudinal modes and the highest frequency are less sure than the rest.", "The zone's boundary is listed only where a wave doubles the cell.", "The dispersion's lines are in the reciprocal axes of the conventional cell, and run from Γ up to the wave that doubles the primitive cell. A point with * is interpolated, which is least sure for the lowest branches, and can make a real mode imaginary. At ζ = 0 the longitudinal modes have their shift for that direction.", "A negative frequency is an imaginary one.", "Wavevectors q are in the reciprocal axes of the conventional cell.", "The remaining notes are on the crystal's structure and ground state.", "The measured crystal that matches it was made under high pressure, and may be only metastable at normal pressure.", "r²SCAN can make the volume of a compound of divalent Eu 5% too small.", "r²SCAN puts europium's filled 4f states too high, so the real gap may be much wider than r²SCAN's.", "r²SCAN can choose the wrong magnetic order, or give one to a crystal that really has none."], "caution": "Some of these results are doubtful; see the notes after them.", "structure": {"cell": {"a": 17.378, "b": 5.62, "c": 7.246, "beta": 110.93}, "sites": [["Eu", "4i", 0.1165, 0, 0.722], ["Eu", "4i", 0.2231, 0, 0.3186], ["Mg", "4g", 0, 0.2415, 0], ["Mg", "4i", 0.3245, 0, 0.9755], ["Mg", "4i", 0.4248, 0, 0.5524], ["H", "4e", 0.25, 0.25, 0], ["H", "4h", 0, 0.2642, 0.5], ["H", "4i", 0.0118, 0, 0.1919], ["H", "4i", 0.2597, 0, 0.702], ["H", "4i", 0.3638, 0, 0.2579], ["H", "4i", 0.4808, 0, 0.823], ["H", "8j", 0.1151, 0.2244, 0.0337], ["H", "8j", 0.1542, 0.2526, 0.4817]], "relaxed_in": "r²SCAN", "starting_structure": "a measured one, of the deuterated compound, from the Crystallography Open Database"}, "values": {"has_imaginary_modes": true, "most_imaginary_frequency_cm-1": -264, "most_imaginary_at": "q = (1, 0, 0)", "highest_frequency_cm-1": 1593, "optical_frequencies_at_gamma_cm-1": [-239, -152, -11, 26, 44, 62, 70, 76, 83, 85, 101, 111, 133, 136, 149, 163, 204, 208, 215, 226, 229, 252, 257, 259, 263, 283, 290, 297, 372, 419, 426, 486, 490, 498, 509, 579, 603, 613, 631, 653, 668, 681, 688, 696, 720, 722, 723, 746, 784, 806, 820, 825, 834, 846, 861, 863, 874, 882, 904, 939, 1004, 1008, 1011, 1024, 1052, 1078, 1097, 1104, 1137, 1144, 1193, 1198, 1215, 1216, 1251, 1259, 1274, 1308, 1312, 1340, 1364, 1379, 1413, 1418, 1441, 1490, 1592], "frequencies_at_zone_boundary_cm-1": {"q = (1, 0, 0)": [-264, -145, 14, 42, 46, 48, 54, 66, 67, 72, 78, 82, 84, 95, 128, 132, 143, 172, 175, 198, 201, 202, 216, 242, 249, 252, 262, 271, 284, 291, 291, 394, 429, 434, 472, 501, 515, 577, 591, 593, 608, 648, 667, 670, 674, 699, 700, 719, 734, 749, 769, 807, 807, 812, 841, 856, 856, 857, 868, 874, 883, 921, 926, 1002, 1004, 1017, 1043, 1052, 1082, 1104, 1107, 1146, 1147, 1197, 1200, 1211, 1241, 1243, 1255, 1262, 1266, 1362, 1364, 1381, 1382, 1400, 1418, 1435, 1493, 1593], "q = (0, 0, 1/2)": [-209, -136, -31, 37, 48, 59, 62, 63, 71, 73, 78, 80, 96, 109, 130, 138, 156, 158, 180, 183, 198, 224, 228, 233, 251, 253, 260, 267, 271, 286, 298, 403, 426, 457, 458, 466, 474, 530, 595, 615, 633, 643, 650, 656, 662, 678, 690, 733, 746, 771, 789, 813, 826, 829, 840, 843, 846, 854, 856, 881, 890, 921, 927, 1004, 1004, 1020, 1047, 1055, 1065, 1078, 1122, 1134, 1167, 1190, 1198, 1204, 1224, 1254, 1269, 1274, 1308, 1313, 1340, 1358, 1395, 1414, 1432, 1445, 1494, 1592], "q = (1, 0, 1/2)": [-184, -138, -33, 35, 40, 52, 60, 62, 66, 68, 83, 92, 93, 114, 133, 143, 153, 172, 176, 189, 198, 208, 228, 237, 239, 251, 255, 274, 293, 299, 301, 329, 428, 439, 457, 473, 483, 549, 588, 624, 635, 637, 647, 652, 668, 690, 711, 722, 740, 757, 762, 798, 832, 841, 842, 842, 852, 860, 860, 882, 888, 911, 936, 1005, 1012, 1014, 1049, 1055, 1077, 1081, 1127, 1128, 1155, 1190, 1202, 1211, 1240, 1246, 1252, 1259, 1274, 1338, 1359, 1382, 1395, 1400, 1420, 1451, 1492, 1591], "q = (1/2, 1/2, 0)": [19, 32, 54, 54, 61, 63, 67, 72, 73, 77, 81, 82, 125, 135, 143, 163, 166, 191, 194, 211, 214, 222, 235, 247, 256, 268, 279, 291, 303, 303, 309, 338, 430, 464, 520, 523, 523, 541, 571, 593, 606, 622, 623, 659, 678, 694, 708, 721, 738, 754, 771, 777, 780, 790, 818, 822, 874, 876, 897, 901, 925, 936, 947, 976, 998, 1015, 1047, 1073, 1092, 1132, 1138, 1144, 1162, 1183, 1203, 1205, 1211, 1243, 1261, 1265, 1296, 1316, 1358, 1363, 1384, 1407, 1421, 1466, 1468, 1590], "q = (1/2, 1/2, 1/2)": [32, 38, 48, 51, 55, 63, 67, 68, 73, 82, 99, 100, 101, 121, 147, 172, 176, 180, 190, 211, 214, 229, 232, 236, 259, 267, 268, 292, 297, 319, 326, 338, 442, 462, 484, 497, 502, 543, 553, 572, 608, 638, 663, 664, 682, 702, 711, 724, 725, 738, 748, 770, 797, 808, 821, 844, 859, 866, 892, 895, 906, 940, 949, 986, 994, 1025, 1050, 1085, 1087, 1128, 1138, 1145, 1161, 1178, 1204, 1204, 1210, 1240, 1259, 1266, 1296, 1303, 1354, 1370, 1387, 1407, 1433, 1466, 1470, 1587]}, "dispersion_cm-1": {"(ζ, 0, 0)": {"ζ = 0": [-239, -152, -11, 0, 0, 0, 43, 44, 63, 70, 76, 83, 85, 101, 119, 136, 139, 155, 163, 204, 208, 215, 226, 229, 253, 257, 259, 263, 283, 290, 297, 377, 419, 426, 486, 490, 498, 535, 582, 603, 631, 653, 668, 681, 688, 696, 720, 722, 723, 746, 781, 806, 820, 825, 832, 834, 858, 861, 869, 874, 882, 904, 939, 1004, 1009, 1011, 1041, 1053, 1078, 1104, 1109, 1144, 1146, 1193, 1198, 1215, 1216, 1252, 1259, 1274, 1308, 1339, 1351, 1368, 1379, 1413, 1420, 1441, 1492, 1592], "ζ = 1/2*": [-252, -149, 3, 27, 33, 44, 45, 60, 61, 75, 77, 81, 82, 98, 124, 132, 147, 156, 168, 200, 204, 215, 226, 236, 239, 258, 262, 268, 283, 290, 294, 386, 426, 426, 480, 493, 509, 553, 584, 602, 623, 650, 667, 676, 679, 697, 713, 720, 729, 747, 775, 806, 811, 817, 837, 845, 858, 860, 871, 871, 883, 911, 935, 1004, 1004, 1015, 1042, 1052, 1080, 1104, 1108, 1144, 1147, 1197, 1198, 1213, 1221, 1253, 1258, 1270, 1280, 1356, 1363, 1366, 1380, 1409, 1419, 1438, 1493, 1593], "ζ = 1": [-264, -145, 14, 42, 46, 48, 54, 66, 67, 72, 78, 82, 84, 95, 128, 132, 143, 172, 175, 198, 201, 202, 216, 242, 249, 252, 262, 271, 284, 291, 291, 394, 429, 434, 472, 501, 515, 577, 591, 593, 608, 648, 667, 670, 674, 699, 700, 719, 734, 749, 769, 807, 807, 812, 841, 856, 856, 857, 868, 874, 883, 921, 926, 1002, 1004, 1017, 1043, 1052, 1082, 1104, 1107, 1146, 1147, 1197, 1200, 1211, 1241, 1243, 1255, 1262, 1266, 1362, 1364, 1381, 1382, 1400, 1418, 1435, 1493, 1593]}, "(0, ζ, 0)": {"ζ = 0": [-239, -11, 0, 0, 0, 26, 43, 62, 70, 76, 79, 85, 101, 111, 122, 133, 137, 149, 163, 204, 208, 215, 226, 232, 252, 257, 259, 263, 283, 292, 297, 372, 419, 426, 486, 498, 509, 579, 603, 607, 613, 631, 654, 668, 681, 688, 711, 720, 722, 728, 746, 784, 806, 820, 825, 846, 861, 863, 866, 882, 904, 939, 957, 1004, 1008, 1011, 1024, 1053, 1097, 1104, 1112, 1137, 1144, 1198, 1215, 1215, 1231, 1251, 1259, 1274, 1310, 1312, 1339, 1364, 1379, 1418, 1425, 1441, 1490, 1592], "ζ = 1/2*": [13, 36, 51, 57, 59, 64, 67, 69, 75, 76, 79, 85, 125, 132, 145, 161, 167, 189, 196, 207, 218, 227, 229, 251, 255, 266, 279, 291, 299, 306, 309, 338, 432, 463, 513, 516, 531, 542, 586, 593, 604, 616, 627, 644, 693, 693, 696, 726, 739, 748, 773, 776, 785, 788, 819, 821, 874, 878, 894, 902, 925, 936, 947, 976, 998, 1015, 1047, 1073, 1091, 1126, 1144, 1147, 1158, 1183, 1200, 1206, 1216, 1246, 1261, 1264, 1284, 1329, 1353, 1370, 1373, 1415, 1416, 1465, 1469, 1590], "ζ = 1": [-264, -145, 14, 42, 46, 48, 54, 66, 67, 72, 78, 82, 84, 95, 128, 132, 143, 172, 175, 198, 201, 202, 216, 242, 249, 252, 262, 271, 284, 291, 291, 394, 429, 434, 472, 501, 515, 577, 591, 593, 608, 648, 667, 670, 674, 699, 700, 719, 734, 749, 769, 807, 807, 812, 841, 856, 856, 857, 868, 874, 883, 921, 926, 1002, 1004, 1017, 1043, 1052, 1082, 1104, 1107, 1146, 1147, 1197, 1200, 1211, 1241, 1243, 1255, 1262, 1266, 1362, 1364, 1381, 1382, 1400, 1418, 1435, 1493, 1593]}, "(0, 0, ζ)": {"ζ = 0": [-239, -152, -11, 0, 0, 0, 43, 55, 70, 74, 76, 83, 85, 101, 128, 136, 137, 163, 173, 204, 208, 215, 226, 229, 252, 257, 259, 263, 283, 290, 297, 393, 419, 426, 486, 490, 498, 512, 593, 603, 631, 653, 668, 681, 684, 688, 696, 720, 723, 746, 784, 806, 820, 825, 834, 841, 850, 861, 874, 876, 882, 927, 939, 1004, 1009, 1011, 1029, 1053, 1078, 1101, 1104, 1142, 1144, 1193, 1198, 1215, 1216, 1259, 1263, 1274, 1308, 1315, 1339, 1379, 1381, 1413, 1439, 1441, 1492, 1592], "ζ = 1/4*": [-226, -144, -17, 28, 32, 48, 58, 58, 64, 73, 75, 89, 93, 96, 129, 137, 145, 163, 173, 193, 200, 214, 237, 239, 248, 254, 260, 261, 280, 288, 295, 400, 426, 431, 470, 479, 496, 520, 589, 612, 636, 638, 656, 670, 676, 685, 692, 728, 742, 755, 783, 811, 818, 830, 839, 842, 847, 858, 866, 881, 882, 924, 934, 1004, 1005, 1016, 1037, 1054, 1078, 1078, 1121, 1132, 1157, 1195, 1195, 1209, 1221, 1257, 1265, 1275, 1308, 1315, 1340, 1368, 1388, 1414, 1431, 1448, 1493, 1592], "ζ = 1/2": [-209, -136, -31, 37, 48, 59, 62, 63, 71, 73, 78, 80, 96, 109, 130, 138, 156, 158, 180, 183, 198, 224, 228, 233, 251, 253, 260, 267, 271, 286, 298, 403, 426, 457, 458, 466, 474, 530, 595, 615, 633, 643, 650, 656, 662, 678, 690, 733, 746, 771, 789, 813, 826, 829, 840, 843, 846, 854, 856, 881, 890, 921, 927, 1004, 1004, 1020, 1047, 1055, 1065, 1078, 1122, 1134, 1167, 1190, 1198, 1204, 1224, 1254, 1269, 1274, 1308, 1313, 1340, 1358, 1395, 1414, 1432, 1445, 1494, 1592]}}, "density_of_states": {"bin_width_cm-1": 100, "percent_of_modes": [12, 7, 11, 3, 4, 4, 7, 7, 9, 4, 6, 5, 7, 5, 4, 1], "percent_imaginary": 1.8}, "mean_frequency_cm-1": null, "zero_point_energy_meV_per_atom": null, "vibrational_entropy_J_per_K_mol_atoms": null, "isochoric_heat_capacity_J_per_K_mol_atoms": null}, "ground_state": {"method": "r²SCAN", "program": "our DFT code", "energy_above_hull_meV_per_atom": 14, "magnetic_order": "ferromagnetic"}, "notes_on_the_results": {"notes": ["There are imaginary modes at 4 of the 6 wavevectors that were calculated. The lowest calculated mode is 264i cm⁻¹ at the zone-boundary point q = (1, 0, 0). It has 93% of its kinetic energy on H. H moves furthest. So the crystal would distort at 0 K, unless zero-point motion prevents it. Heat can make such a structure stable, which harmonic phonons can't show.", "The optical frequencies at Γ are without the shift of the longitudinal modes, which takes none above the highest.", "The sums over the modes don't count as values, since they need every mode to be real. With every imaginary mode, which is 1.8% of all, taken as a real one of the same size, the sums over the zone give a mean frequency of 674 cm⁻¹, a zero-point energy of 125.4 meV per atom, and at 298 K an entropy of 14.9 and a heat capacity of 12.7 J/(K·mol of atoms). The lowest gap in the spectrum runs from 957 to 976 cm⁻¹.", "The forces are those of its calculated ferromagnetic order at 0 K."]}, "run_times": {"this_property": ["Our DFT code, r²SCAN single point, 234 runs (spin-polarised): from 35 s (30 atoms, 192 k-points) to 5.5 min (60 atoms, 96 k-points) on 16 vCPUs, summing to 10 h.", "Our DFT code, PBEsol+U single point (30 atoms, 36 k-points, spin-polarised): 19 s on 4 vCPUs (Intel Xeon).", "Our DFT code, PBEsol+U single point (30 atoms, 135 k-points, spin-polarised): 13 s on 16 vCPUs (AMD EPYC).", "Our DFT code, PBEsol+U relaxation (30 atoms, 36 k-points, spin-polarised, 5 steps): 12 s on 16 vCPUs (AMD EPYC).", "Our DFT code, PBEsol+U single point with band energies, 3 runs (30 atoms, 135 k-points, spin-polarised): from 20 s (bands at 15 k-points) to 21 s (bands at 29 k-points) on 16 vCPUs (AMD EPYC), summing to 62 s.", "Our DFT code, PBEsol+U DFPT permittivity and Born charges with their ground state (30 atoms, 48 k-points, further k-points of its own for the field's response, spin-polarised): 92 s on 16 vCPUs (AMD EPYC).", "phonopy, phonon spectrum and thermal properties from given force constants (30 atoms): 16 s on 4 vCPUs (AMD EPYC).", "phonopy, phonon density of states from given force constants (30 atoms): 6 s on 4 vCPUs (AMD EPYC).", "phonopy, phonon dispersion from given force constants (30 atoms): 2 s on 4 vCPUs (AMD EPYC).", "Together these used 161 vCPU-hours."]}}